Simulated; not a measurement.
{"formula": "PbWO4", "space_group": "I4_1/a", "property": "relaxed structure and ground state", "method": {"name": "r²SCAN+D3", "program": "dft", "in_general": "The crystal is relaxed with density functional theory in a plane-wave PAW code, using r²SCAN+D3, with spin. That is r²SCAN, a meta-GGA functional, with the D3(BJ) correction for dispersion forces. DFT starts from a learned potential's guess (PET-MAD or PET-OMat) where that lies near the starting structure, and from the starting structure too where the guess goes far. A few collinear magnetic orders are tried wherever a moment survives, and the relaxation keeps the starting symmetry unless such an order lowers it. All this is at 0 K, for perfectly ordered crystals, without zero-point energy, spin–orbit coupling or a Hubbard U. D3 adds an attraction between pairs of atoms, whose strength goes by their elements and their numbers of neighbours. It is used with Becke–Johnson damping and without its three-body term. D4 has one, but its pair terms differ too, since they depend on charges and have other fitted numbers. In the binding between layers, chains or molecules, that difference outweighed the triples in about half of 38 crystals that we compared. For some elements the pairs' strength can change abruptly with the number of neighbours, which put steps of up to 75 meV per atom in the energies of their measured crystals as we scaled the cells. Such steps turned up with Cr, Mn, Fe, Co, Ni, Ge, Mo, Tc, Ru, Pd, In, Sn, W, Re, Tl and Pb, though seldom with some of them.", "caveats": ["Spin–orbit coupling, which is left out, may narrow this gap. In our tests on 186 insulators with lead, pooled over methods from PBE and r²SCAN to hybrids and G₀W₀, it took 0.3 eV off the gap in the median, and up to 1.4."]}, "notes": ["The dispersion term of r²SCAN+D3 can change abruptly with an atom's number of neighbours. As we scaled measured crystals' cells, this put steps of up to 8 meV per atom in the energies of some with W, and of up to 6 meV per atom in the energies of some with Pb. We didn't check this crystal or its elements' references for such a step. One could make its cell and energy wrong."], "caution": "Some of these results are doubtful; see the notes after them.", "structure": {"origin_choice": 2, "cell": {"a": 5.462, "c": 11.954}, "sites": [["Pb", "4a", 0, 0.25, 0.125], ["W", "4b", 0, 0.25, 0.625], ["O", "16f", 0.1431, 0.0184, 0.7078]], "relaxed_in": "r²SCAN+D3", "starting_structure": "a measured one from the Crystallography Open Database", "before_relaxation": {"space_group": "I4_1/a", "origin_choice": 2, "cell": {"a": 5.432, "c": 12.048}, "sites": [["Pb", "4a", 0, 0.25, 0.125], ["W", "4b", 0, 0.25, 0.625], ["O", "16f", 0.1416, 0.0158, 0.7092]]}}, "values": {"volume_Å3_per_atom": 14.86, "density_g_per_cm3": 8.48, "formation_energy_eV_per_atom": -2.097, "band_gap_eV": 3.6, "least_direct_gap_eV": 3.72, "magnetic_order": "none"}, "measured": ["Measured at 290 K: a = 5.432 Å and c = 12.048 Å (Chipaux et al., Journal of Alloys and Compounds, 2001; COD 9009813). The relaxed volume is 0.3% larger. In the measured cell, the relaxed fractional coordinates put every atom within 0.03 Å of its measured place."], "notes_on_the_results": {"notes": ["Relaxed PbWO₄: space group I4_1/a, 12 atoms in the primitive cell, 14.86 Å³ per atom, 8.48 g/cm³", "Neighbours: Pb has 8 O (4 at 2.60 and 4 at 2.63 Å) [PbO₈ triangular dodecahedron]. W has 4 O at 1.79 Å [WO₄ tetrahedron]. O has 1 W at 1.79 Å and 2 Pb at 2.60 and 2.63 Å. The shortest Pb–W distance is 3.86 Å.", "Formation energy: −2.097 eV per atom, from fcc Pb (space group Fm-3m), bcc W (space group Im-3m) and O₂ molecules.", "D3's coefficients for W aren't steady in this crystal. As its lengths go from 85% to 102%, their change moves D3's energy by 16.6 meV per atom, by the program s-dftd3. In our tests of HSE06+D3, crystals in which it moved by over 8 meV per atom typically came out 2% larger in volume than in r²SCAN+rVV10, and others 3% smaller. So this cell and its energy may be false.", "Magnetism: no moments survive from a start with parallel spins.", "Band gap (r²SCAN+D3): 3.60 eV, indirect, from a point near k = (0.34, 0.4, 0) to a point near k = (0.48, 0.02, 0). The least direct gap is 3.72 eV, at a point near k = (0.46, 0, 0). Spin–orbit coupling, which is left out, may narrow this gap. In our tests on 186 insulators with lead, pooled over methods from PBE and r²SCAN to hybrids and G₀W₀, it took 0.3 eV off the gap in the median, and up to 1.4. Here k is in the reciprocal axes of the conventional cell."], "on_the_method": {"caveats": ["D3's coefficients for W aren't steady in this crystal. As its lengths go from 85% to 102%, their change moves D3's energy by 16.6 meV per atom, by the program s-dftd3. In our tests of HSE06+D3, crystals in which it moved by over 8 meV per atom typically came out 2% larger in volume than in r²SCAN+rVV10, and others 3% smaller. So this cell and its energy may be false.", "D3's coefficients change steeply with this crystal's size, which may have given it a false cell, energy, modulus or magnetic order."]}}, "run_times": {"this_calculation": ["r²SCAN+D3 single point (12 atoms, 75 k-points, spin-polarised): 45 s on 4 vCPUs (Intel Xeon).", "r²SCAN+D3 relaxation (12 atoms, 75 k-points, 6 steps): 61 s on 4 vCPUs (Intel Xeon).", "r²SCAN+D3 relaxation (12 atoms, 200 k-points, 2 steps): 13 s on 16 vCPUs (Intel Xeon).", "r²SCAN+D3 single point with band energies, 3 runs (12 atoms, 75 k-points): from 7 s (bands at 51 k-points) to 18 s (bands at 35 k-points) on 4 vCPUs, summing to 39 s.", "s-dftd3, D3 dispersion energies at several volumes (12 atoms): 1 s on 4 vCPUs (AMD EPYC).", "Together these used 13 vCPU-minutes."]}}